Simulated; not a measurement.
{"material": "amorphous Al₁O₁.₂₉N₀.₁₄ on GaN", "family": "amorphous insulators on GaN and silicon carbide", "design": {"channel": "GaN", "host": "Al", "guest": null, "share": 0.4, "nitrogen": 0.1}, "what": "one periodic stack of amorphous Al₁O₁.₂₉N₀.₁₄ and GaN(0001), with two interfaces", "formula": "Al55Ga120H18N129O78", "method": "Quenched from the melt with the learned potential PET-MAD, and partly relaxed in r²SCAN with the channel's inner planes held. The barriers use this stack's line-up, HSE06 edges for the channel, and dielectric-dependent PBE0 edges for the vibrating glass. The channel is two mirrored halves, whose backs are capped with hydrogen and face each other across a gap.", "check_against_measurements": {"summary": "Barriers for holes were compared with 18 photoemission values from three groups, mostly of simple oxides on GaN. A change of insulator within one group's values was 0.63 eV off, against 1.03 eV for predicting no change, but among the metal oxides alone it was hardly better than predicting no change. Barriers for electrons failed the same check (1.6 eV off, no better than no change), and oxynitrides, the interface's own dipole and the other properties are unchecked.", "properties": {"barrier for holes": {"bar": "missed, with an error in a change of 0.63 eV, where 0.5 was allowed and predicting no change gives 1.03", "least_change_taken_as_resolved": "0.65 eV"}}, "failed": {"barrier for electrons": "an error in a change of 1.63 eV, against a bar of 0.50 and 1.60 for predicting no change"}}, "known_limit": "Against 12 measured cases on GaN and SiC, ten of this method's conduction edges were within about 0.8 eV, as often high as low. MgO's was about 3 eV too low, and that of an oxide of Al and Ti 1.5 eV too high. So a change in the barrier for electrons between insulators was no better than predicting none.", "caveats": ["By our own rule, a cell is partly crystallised if its cations' strongest Bragg peak is over half a perfect crystal's. Glassy ones have 0.15 to 0.4 of it, and some lie between.", "The hybrid's gaps of these glasses can miss those of real films by about 2 eV either way. Silica's is 9.9 eV against a measured 8.9 (Afanas'ev and Stesmans, 2000), and MgO's barriers on GaN are 2.3 eV for holes and 0.1 for electrons, against a measured 1.2 and 2.8 (Supardan and colleagues, 2019)."], "against_photoemission": "This very pair wasn't compared. In the check's Al₂O₃ on GaN, the insulator's conduction edge over the channel's valence edge is 0.13 eV above the median of 3 series of measurements (whose values span 0.8 eV), and the barrier for holes is within 0.1 eV of the median of 2 series of measurements (whose values span 0.8 eV). Nitrogen moves the valence edge, and this design may miss by another amount.", "quench_ps": 14.1, "partly_crystallised": false, "strongest_bragg_peak_of_the_cations": 0.318, "barriers_ev": {"electrons": 2.129, "holes": 1.198}, "r2scan_gap_at_one_k_point_ev": 1.754, "largest_force_left_ev_angstrom": 0.092, "structure_from_learned_potential": {"lattice_angstrom": [[9.567, 5.524, 0.0], [-9.567, 5.524, 0.0], [0.0, 0.0, 45.563]], "sites_fractional": [["Ga", 0.0024, 0.5048, 0.6136], ["Ga", 0.1736, 0.8366, 0.6155], ["Ga", 0.0087, 0.0019, 0.6169], ["Ga", 0.1729, 0.3277, 0.6149], ["Ga", 0.3302, 0.6531, 0.6165], ["Ga", 0.3402, 0.1657, 0.6173], ["Ga", 0.5052, 0.494, 0.6155], ["Ga", 0.6699, 0.8317, 0.6188], ["Ga", 0.5036, 0.9962, 0.6136], ["Ga", 0.6697, 0.3291, 0.614], ["Ga", 0.8447, 0.6745, 0.6167], ["Ga", 0.8338, 0.1633, 0.6161], ["N", 0.1728, 0.6686, 0.6018], ["N", 0.339, 0.0004, 0.601], ["N", 0.1728, 0.1628, 0.6009], ["N", 0.3397, 0.4954, 0.601], ["N", 0.4996, 0.8237, 0.603], ["N", 0.5041, 0.3303, 0.6009], ["N", 0.6719, 0.6665, 0.604], ["N", 0.8373, 0.9973, 0.6033], ["N", 0.6697, 0.1637, 0.6002], ["N", 0.8345, 0.502, 0.6016], ["N", 0.0076, 0.8366, 0.6011], ["N", 0.0038, 0.3338, 0.6035], ["Ga", 0.1684, 0.6679, 0.5587], ["Ga", 0.3338, 0.0007, 0.5587], ["Ga", 0.1675, 0.1654, 0.5588], ["Ga", 0.3343, 0.4995, 0.5586], ["Ga", 0.5, 0.8312, 0.5594], ["Ga", 0.4996, 0.3324, 0.5585], ["Ga", 0.6675, 0.667, 0.5598], ["Ga", 0.834, 0.9992, 0.5597], ["Ga", 0.667, 0.1663, 0.5581], ["Ga", 0.8331, 0.5008, 0.5586], ["Ga", 0.0011, 0.8343, 0.5588], ["Ga", 0.0005, 0.3329, 0.5593], ["N", 0.0, 0.5, 0.5447], ["N", 0.1667, 0.8333, 0.5447], ["N", 0.0, 0.0, 0.5447], ["N", 0.1667, 0.3333, 0.5447], ["N", 0.3333, 0.6667, 0.5447], ["N", 0.3333, 0.1667, 0.5447], ["N", 0.5, 0.5, 0.5447], ["N", 0.6667, 0.8333, 0.5447], ["N", 0.5, 0.0, 0.5447], ["N", 0.6667, 0.3333, 0.5447], ["N", 0.8333, 0.6667, 0.5447], ["N", 0.8333, 0.1667, 0.5447], ["Ga", 0.0, 0.5, 0.5018], ["Ga", 0.1667, 0.8333, 0.5018], ["Ga", 0.0, 0.0, 0.5018], ["Ga", 0.1667, 0.3333, 0.5018], ["Ga", 0.3333, 0.6667, 0.5018], ["Ga", 0.3333, 0.1667, 0.5018], ["Ga", 0.5, 0.5, 0.5018], ["Ga", 0.6667, 0.8333, 0.5018], ["Ga", 0.5, 0.0, 0.5018], ["Ga", 0.6667, 0.3333, 0.5018], ["Ga", 0.8333, 0.6667, 0.5018], ["Ga", 0.8333, 0.1667, 0.5018], ["N", 0.1667, 0.6667, 0.4877], ["N", 0.3333, 1.0, 0.4877], ["N", 0.1667, 0.1667, 0.4877], ["N", 0.3333, 0.5, 0.4877], ["N", 0.5, 0.8333, 0.4877], ["N", 0.5, 0.3333, 0.4877], ["N", 0.6667, 0.6667, 0.4877], ["N", 0.8333, 1.0, 0.4877], ["N", 0.6667, 0.1667, 0.4877], ["N", 0.8333, 0.5, 0.4877], ["N", 0.0, 0.8333, 0.4877], ["N", 1.0, 0.3333, 0.4877], ["Ga", 0.1667, 0.6667, 0.4448], ["Ga", 0.3333, 1.0, 0.4448], ["Ga", 0.1667, 0.1667, 0.4448], ["Ga", 0.3333, 0.5, 0.4448], ["Ga", 0.5, 0.8333, 0.4448], ["Ga", 0.5, 0.3333, 0.4448], ["Ga", 0.6667, 0.6667, 0.4448], ["Ga", 0.8333, 1.0, 0.4448], ["Ga", 0.6667, 0.1667, 0.4448], ["Ga", 0.8333, 0.5, 0.4448], ["Ga", 0.0, 0.8333, 0.4448], ["Ga", 1.0, 0.3333, 0.4448], ["N", 0.0, 0.5, 0.4307], ["N", 0.1667, 0.8333, 0.4307], ["N", 0.0, 0.0, 0.4307], ["N", 0.1667, 0.3333, 0.4307], ["N", 0.3333, 0.6667, 0.4307], ["N", 0.3333, 0.1667, 0.4307], ["N", 0.5, 0.5, 0.4307], ["N", 0.6667, 0.8333, 0.4307], ["N", 0.5, 0.0, 0.4307], ["N", 0.6667, 0.3333, 0.4307], ["N", 0.8333, 0.6667, 0.4307], ["N", 0.8333, 0.1667, 0.4307], ["Ga", 0.0, 0.5, 0.3878], ["Ga", 0.1667, 0.8333, 0.3878], ["Ga", 0.0, 0.0, 0.3878], ["Ga", 0.1667, 0.3333, 0.3878], ["Ga", 0.3333, 0.6667, 0.3878], ["Ga", 0.3333, 0.1667, 0.3878], ["Ga", 0.5, 0.5, 0.3878], ["Ga", 0.6667, 0.8333, 0.3878], ["Ga", 0.5, 0.0, 0.3878], ["Ga", 0.6667, 0.3333, 0.3878], ["Ga", 0.8333, 0.6667, 0.3878], ["Ga", 0.8333, 0.1667, 0.3878], ["N", 0.1667, 0.6667, 0.3737], ["N", 0.3333, 1.0, 0.3737], ["N", 0.1667, 0.1667, 0.3737], ["N", 0.3333, 0.5, 0.3737], ["N", 0.5, 0.8333, 0.3737], ["N", 0.5, 0.3333, 0.3737], ["N", 0.6667, 0.6667, 0.3737], ["N", 0.8333, 1.0, 0.3737], ["N", 0.6667, 0.1667, 0.3737], ["N", 0.8333, 0.5, 0.3737], ["N", 0.0, 0.8333, 0.3737], ["N", 1.0, 0.3333, 0.3737], ["H", 0.3333, 1.0, 0.3514], ["H", 0.1667, 0.1667, 0.3514], ["H", 0.3333, 0.5, 0.3514], ["H", 0.5, 0.8333, 0.3514], ["H", 0.6667, 0.6667, 0.3514], ["H", 0.6667, 0.1667, 0.3514], ["H", 0.8333, 0.5, 0.3514], ["H", 0.0, 0.8333, 0.3514], ["H", 1.0, 0.3333, 0.3514], ["Ga", 0.9994, 0.5013, 0.0018], ["Ga", 0.1595, 0.8343, 0.9979], ["Ga", 0.9984, 0.0075, 0.0034], ["Ga", 0.171, 0.3419, 0.9977], ["Ga", 0.3281, 0.6683, 0.0018], ["Ga", 0.3327, 0.1674, 0.0073], ["Ga", 0.5004, 0.5016, 0.9975], ["Ga", 0.6619, 0.8305, 0.9987], ["Ga", 0.5044, 0.0034, 0.9995], ["Ga", 0.6617, 0.3312, 0.9982], ["Ga", 0.8335, 0.6754, 0.9991], ["Ga", 0.8327, 0.1674, 0.0007], ["N", 0.1635, 0.6723, 0.0148], ["N", 0.3338, 0.9994, 0.0126], ["N", 0.1695, 0.1749, 0.015], ["N", 0.3358, 0.5038, 0.0136], ["N", 0.4981, 0.8349, 0.0141], ["N", 0.4996, 0.3356, 0.0142], ["N", 0.663, 0.6658, 0.0139], ["N", 0.8257, 0.9976, 0.0143], ["N", 0.6673, 0.1699, 0.0141], ["N", 0.8284, 0.5019, 0.0121], ["N", 0.9992, 0.8388, 0.0153], ["N", 0.0011, 0.3331, 0.0144], ["Ga", 0.1664, 0.6678, 0.0572], ["Ga", 0.3332, 0.9974, 0.0571], ["Ga", 0.166, 0.1685, 0.0581], ["Ga", 0.334, 0.5, 0.0565], ["Ga", 0.5004, 0.8334, 0.0568], ["Ga", 0.5022, 0.3361, 0.0575], ["Ga", 0.6662, 0.6667, 0.0565], ["Ga", 0.831, 0.9989, 0.0572], ["Ga", 0.667, 0.1673, 0.0569], ["Ga", 0.8324, 0.5006, 0.0562], ["Ga", 0.9999, 0.8331, 0.0573], ["Ga", 0.0006, 0.333, 0.0569], ["N", 0.0, 0.5, 0.071], ["N", 0.1667, 0.8333, 0.071], ["N", 0.0, 0.0, 0.071], ["N", 0.1667, 0.3333, 0.071], ["N", 0.3333, 0.6667, 0.071], ["N", 0.3333, 0.1667, 0.071], ["N", 0.5, 0.5, 0.071], ["N", 0.6667, 0.8333, 0.071], ["N", 0.5, 0.0, 0.071], ["N", 0.6667, 0.3333, 0.071], ["N", 0.8333, 0.6667, 0.071], ["N", 0.8333, 0.1667, 0.071], ["Ga", 0.0, 0.5, 0.114], ["Ga", 0.1667, 0.8333, 0.114], ["Ga", 0.0, 0.0, 0.114], ["Ga", 0.1667, 0.3333, 0.114], ["Ga", 0.3333, 0.6667, 0.114], ["Ga", 0.3333, 0.1667, 0.114], ["Ga", 0.5, 0.5, 0.114], ["Ga", 0.6667, 0.8333, 0.114], ["Ga", 0.5, 0.0, 0.114], ["Ga", 0.6667, 0.3333, 0.114], ["Ga", 0.8333, 0.6667, 0.114], ["Ga", 0.8333, 0.1667, 0.114], ["N", 0.1667, 0.6667, 0.1281], ["N", 0.3333, 1.0, 0.1281], ["N", 0.1667, 0.1667, 0.1281], ["N", 0.3333, 0.5, 0.1281], ["N", 0.5, 0.8333, 0.1281], ["N", 0.5, 0.3333, 0.1281], ["N", 0.6667, 0.6667, 0.1281], ["N", 0.8333, 1.0, 0.1281], ["N", 0.6667, 0.1667, 0.1281], ["N", 0.8333, 0.5, 0.1281], ["N", 0.0, 0.8333, 0.1281], ["N", 1.0, 0.3333, 0.1281], ["Ga", 0.1667, 0.6667, 0.171], ["Ga", 0.3333, 1.0, 0.171], ["Ga", 0.1667, 0.1667, 0.171], ["Ga", 0.3333, 0.5, 0.171], ["Ga", 0.5, 0.8333, 0.171], ["Ga", 0.5, 0.3333, 0.171], ["Ga", 0.6667, 0.6667, 0.171], ["Ga", 0.8333, 1.0, 0.171], ["Ga", 0.6667, 0.1667, 0.171], ["Ga", 0.8333, 0.5, 0.171], ["Ga", 0.0, 0.8333, 0.171], ["Ga", 1.0, 0.3333, 0.171], ["N", 0.0, 0.5, 0.1851], ["N", 0.1667, 0.8333, 0.1851], ["N", 0.0, 0.0, 0.1851], ["N", 0.1667, 0.3333, 0.1851], ["N", 0.3333, 0.6667, 0.1851], ["N", 0.3333, 0.1667, 0.1851], ["N", 0.5, 0.5, 0.1851], ["N", 0.6667, 0.8333, 0.1851], ["N", 0.5, 0.0, 0.1851], ["N", 0.6667, 0.3333, 0.1851], ["N", 0.8333, 0.6667, 0.1851], ["N", 0.8333, 0.1667, 0.1851], ["Ga", 0.0, 0.5, 0.228], ["Ga", 0.1667, 0.8333, 0.228], ["Ga", 0.0, 0.0, 0.228], ["Ga", 0.1667, 0.3333, 0.228], ["Ga", 0.3333, 0.6667, 0.228], ["Ga", 0.3333, 0.1667, 0.228], ["Ga", 0.5, 0.5, 0.228], ["Ga", 0.6667, 0.8333, 0.228], ["Ga", 0.5, 0.0, 0.228], ["Ga", 0.6667, 0.3333, 0.228], ["Ga", 0.8333, 0.6667, 0.228], ["Ga", 0.8333, 0.1667, 0.228], ["N", 0.1667, 0.6667, 0.2421], ["N", 0.3333, 1.0, 0.2421], ["N", 0.1667, 0.1667, 0.2421], ["N", 0.3333, 0.5, 0.2421], ["N", 0.5, 0.8333, 0.2421], ["N", 0.5, 0.3333, 0.2421], ["N", 0.6667, 0.6667, 0.2421], ["N", 0.8333, 1.0, 0.2421], ["N", 0.6667, 0.1667, 0.2421], ["N", 0.8333, 0.5, 0.2421], ["N", 0.0, 0.8333, 0.2421], ["N", 1.0, 0.3333, 0.2421], ["H", 0.3333, 1.0, 0.2644], ["H", 0.1667, 0.1667, 0.2644], ["H", 0.3333, 0.5, 0.2644], ["H", 0.5, 0.8333, 0.2644], ["H", 0.6667, 0.6667, 0.2644], ["H", 0.6667, 0.1667, 0.2644], ["H", 0.8333, 0.5, 0.2644], ["H", 0.0, 0.8333, 0.2644], ["H", 1.0, 0.3333, 0.2644], ["Al", 0.3897, 0.2639, 0.875], ["O", 0.441, 0.7109, 0.7527], ["O", 0.0231, 0.6228, 0.8386], ["O", 0.2094, 0.142, 0.8695], ["O", 0.2738, 0.5631, 0.6547], ["Al", 0.6708, 0.6743, 0.9439], ["N", 0.2879, 0.8402, 0.7541], ["O", 0.5452, 0.846, 0.8061], ["N", 0.722, 0.5743, 0.8482], ["O", 0.3866, 0.9775, 0.7082], ["Al", 0.7229, 0.286, 0.8862], ["Al", 0.6632, 0.0172, 0.7925], ["Al", 0.066, 0.1886, 0.798], ["O", 0.904, 0.3493, 0.8661], ["O", 0.7908, 0.4736, 0.8047], ["O", 0.2005, 0.3034, 0.6537], ["O", 0.6791, 0.1564, 0.7], ["O", 0.3206, 0.5366, 0.9134], ["Al", 0.046, 0.8147, 0.8898], ["O", 0.713, 0.0788, 0.8332], ["Al", 0.5476, 0.1001, 0.8388], ["O", 0.9471, 0.0912, 0.8511], ["O", 0.0712, 0.528, 0.9114], ["O", 0.6898, 0.6723, 0.9066], ["O", 0.4965, 0.9851, 0.6543], ["O", 0.0048, 0.5439, 0.6542], ["O", 0.1936, 0.4318, 0.7495], ["Al", 0.0015, 0.1892, 0.9446], ["O", 0.0466, 0.0143, 0.6573], ["O", 0.8091, 0.4602, 0.6982], ["Al", 0.6312, 0.3974, 0.8289], ["Al", 0.239, 0.2975, 0.7423], ["O", 0.1722, 0.0246, 0.7029], ["O", 0.78, 0.5236, 0.945], ["Al", 0.0345, 0.5355, 0.8733], ["N", 0.0188, 0.743, 0.708], ["Al", 0.0282, 0.4078, 0.7295], ["O", 0.2233, 0.6388, 0.8629], ["O", 0.482, 0.9311, 0.8564], ["Al", 0.6021, 0.6406, 0.8412], ["O", 0.0211, 0.8958, 0.8581], ["Al", 0.927, 0.6113, 0.6793], ["O", 0.5866, 0.1123, 0.9039], ["N", 0.2277, 0.8973, 0.8162], ["O", 0.0034, 0.1697, 0.9079], ["Al", 0.3254, 0.5885, 0.7278], ["Al", 0.7475, 0.5763, 0.8878], ["Al", 0.3648, 0.6641, 0.8857], ["Al", 0.7118, 0.1809, 0.737], ["O", 0.5392, 0.3543, 0.7118], ["O", 0.8611, 0.9174, 0.7309], ["O", 0.1956, 0.8657, 0.6564], ["Al", 0.0371, 0.0728, 0.8837], ["O", 0.2281, 0.8901, 0.884], ["Al", 0.4721, 0.8188, 0.9454], ["O", 0.3993, 0.3712, 0.7601], ["O", 0.0157, 0.0507, 0.9634], ["Al", 0.403, 0.3944, 0.8031], ["O", 0.5999, 0.2604, 0.9597], ["O", 0.4202, 0.8188, 0.9088], ["Al", 0.1213, 0.6898, 0.7372], ["N", 0.1745, 0.3549, 0.9556], ["Al", 0.0809, 0.8976, 0.7938], ["O", 0.8893, 0.2222, 0.7406], ["Al", 0.0584, 0.8773, 0.677], ["Al", 0.0006, 0.8954, 0.9487], ["O", 0.6619, 0.847, 0.6596], ["Al", 0.6004, 0.8769, 0.844], ["Al", 0.8296, 0.4734, 0.768], ["O", 0.4018, 0.3124, 0.913], ["O", 0.3577, 0.105, 0.7592], ["O", 0.8088, 0.3129, 0.921], ["O", 0.2537, 0.623, 0.803], ["Al", 0.9127, 0.9256, 0.831], ["O", 0.0084, 0.923, 0.9111], ["Al", 0.42, 0.9654, 0.8895], ["Al", 0.3599, 0.0008, 0.6713], ["O", 0.2549, 0.3067, 0.7037], ["O", 0.0865, 0.1645, 0.7589], ["O", 0.4933, 0.4611, 0.6569], ["Al", 0.1217, 0.455, 0.7881], ["Al", 0.4998, 0.2829, 0.7587], ["O", 0.068, 0.8753, 0.7561], ["Al", 0.434, 0.6849, 0.7907], ["O", 0.2258, 0.3501, 0.803], ["N", 0.3619, 0.1648, 0.6596], ["Al", 0.8919, 0.2156, 0.8415], ["N", 0.1799, 0.5967, 0.7119], ["Al", 0.4579, 0.8872, 0.733], ["O", 0.8378, 0.0408, 0.7867], ["Al", 0.2038, 0.7173, 0.8288], ["Al", 0.245, 0.9698, 0.7323], ["Al", 0.1784, 0.5233, 0.9406], ["O", 0.9335, 0.6304, 0.8922], ["O", 0.6699, 0.3268, 0.6549], ["O", 0.5003, 0.6991, 0.8611], ["O", 0.7962, 0.5963, 0.7493], ["Al", 0.5206, 0.322, 0.6728], ["O", 0.8345, 0.7683, 0.9639], ["Al", 0.6436, 0.0026, 0.6752], ["Al", 0.904, 0.0667, 0.75], ["O", 0.9138, 0.7824, 0.8075], ["Al", 0.5979, 0.394, 0.9359], ["O", 0.5187, 0.3242, 0.798], ["O", 0.8321, 0.1611, 0.9598], ["O", 0.4553, 0.3848, 0.8453], ["O", 0.5235, 0.0689, 0.8011], ["Al", 0.899, 0.7805, 0.733], ["N", 0.5186, 0.4951, 0.956], ["O", 0.3167, 0.6784, 0.961], ["O", 0.6099, 0.7906, 0.9577], ["O", 0.5357, 0.9922, 0.9591], ["O", 0.8989, 0.7209, 0.6559], ["O", 0.5693, 0.8739, 0.7054], ["Al", 0.6746, 0.1611, 0.941], ["O", 0.9819, 0.3616, 0.6911], ["O", 0.989, 0.3008, 0.8086], ["N", 0.0099, 0.5126, 0.7611], ["Al", 0.1243, 0.5228, 0.6761], ["O", 0.6586, 0.275, 0.8489], ["O", 0.1264, 0.8547, 0.9597], ["O", 0.7325, 0.8299, 0.8398], ["Al", 0.1983, 0.1618, 0.6762], ["Al", 0.2218, 0.9969, 0.852], ["O", 0.0256, 0.5066, 0.9625], ["O", 0.0752, 0.0415, 0.8097], ["O", 0.717, 0.6729, 0.7048], ["Al", 0.7992, 0.3, 0.6778], ["Al", 0.9128, 0.4892, 0.9329], ["O", 0.4367, 0.5876, 0.7002], ["Al", 0.8755, 0.628, 0.8253], ["O", 0.6821, 0.3097, 0.7541], ["O", 0.6101, 0.0188, 0.7544], ["Al", 0.3578, 0.9725, 0.7844], ["Al", 0.3492, 0.4141, 0.9338], ["O", 0.4104, 0.1121, 0.8612], ["O", 0.7919, 0.153, 0.6553], ["Al", 0.6102, 0.7419, 0.6938], ["Al", 0.6973, 0.5125, 0.7168], ["O", 0.6502, 0.3954, 0.8972], ["Al", 0.3392, 0.4508, 0.6737], ["O", 0.5009, 0.5829, 0.8067]]}, "structure_after_r2scan": {"lattice_angstrom": [[9.567, 5.524, 0.0], [-9.567, 5.524, 0.0], [0.0, 0.0, 45.563]], "sites_fractional": [["Ga", 0.0007, 0.5051, 0.6138], ["Ga", 0.1717, 0.8367, 0.6155], ["Ga", 0.0068, 0.0018, 0.6167], ["Ga", 0.1712, 0.328, 0.6149], ["Ga", 0.3281, 0.6531, 0.6166], ["Ga", 0.3381, 0.1657, 0.6171], ["Ga", 0.503, 0.4947, 0.6151], ["Ga", 0.6679, 0.8319, 0.619], ["Ga", 0.5014, 0.9963, 0.6138], ["Ga", 0.6681, 0.3294, 0.6136], ["Ga", 0.8428, 0.6744, 0.6165], ["Ga", 0.8314, 0.1628, 0.6164], ["N", 0.1712, 0.6687, 0.6018], ["N", 0.3373, 0.0004, 0.601], ["N", 0.171, 0.163, 0.6007], ["N", 0.3376, 0.4958, 0.6008], ["N", 0.498, 0.824, 0.603], ["N", 0.5026, 0.3307, 0.6008], ["N", 0.6704, 0.6671, 0.6039], ["N", 0.8356, 0.9974, 0.6033], ["N", 0.6679, 0.1634, 0.6002], ["N", 0.8333, 0.5023, 0.6014], ["N", 0.0062, 0.8367, 0.601], ["N", 0.0018, 0.3337, 0.6035], ["Ga", 0.1683, 0.6681, 0.5588], ["Ga", 0.3337, 0.0007, 0.5587], ["Ga", 0.1674, 0.1655, 0.5588], ["Ga", 0.3341, 0.4996, 0.5586], ["Ga", 0.4998, 0.8313, 0.5596], ["Ga", 0.4994, 0.3324, 0.5586], ["Ga", 0.6674, 0.6673, 0.5599], ["Ga", 0.8338, 0.9993, 0.5599], ["Ga", 0.6667, 0.1662, 0.5582], ["Ga", 0.8329, 0.5009, 0.5586], ["Ga", 0.0011, 0.8344, 0.5588], ["Ga", 0.0001, 0.3328, 0.5594], ["N", 0.0, 0.5, 0.5447], ["N", 0.1667, 0.8333, 0.5447], ["N", 0.0, 0.0, 0.5447], ["N", 0.1667, 0.3333, 0.5447], ["N", 0.3333, 0.6667, 0.5447], ["N", 0.3333, 0.1667, 0.5447], ["N", 0.5, 0.5, 0.5447], ["N", 0.6667, 0.8333, 0.5447], ["N", 0.5, 0.0, 0.5447], ["N", 0.6667, 0.3333, 0.5447], ["N", 0.8333, 0.6667, 0.5447], ["N", 0.8333, 0.1667, 0.5447], ["Ga", 0.0, 0.5, 0.5018], ["Ga", 0.1667, 0.8333, 0.5018], ["Ga", 0.0, 0.0, 0.5018], ["Ga", 0.1667, 0.3333, 0.5018], ["Ga", 0.3333, 0.6667, 0.5018], ["Ga", 0.3333, 0.1667, 0.5018], ["Ga", 0.5, 0.5, 0.5018], ["Ga", 0.6667, 0.8333, 0.5018], ["Ga", 0.5, 0.0, 0.5018], ["Ga", 0.6667, 0.3333, 0.5018], ["Ga", 0.8333, 0.6667, 0.5018], ["Ga", 0.8333, 0.1667, 0.5018], ["N", 0.1667, 0.6667, 0.4877], ["N", 0.3333, 1.0, 0.4877], ["N", 0.1667, 0.1667, 0.4877], ["N", 0.3333, 0.5, 0.4877], ["N", 0.5, 0.8333, 0.4877], ["N", 0.5, 0.3333, 0.4877], ["N", 0.6667, 0.6667, 0.4877], ["N", 0.8333, 1.0, 0.4877], ["N", 0.6667, 0.1667, 0.4877], ["N", 0.8333, 0.5, 0.4877], ["N", 0.0, 0.8333, 0.4877], ["N", 1.0, 0.3333, 0.4877], ["Ga", 0.1667, 0.6667, 0.4448], ["Ga", 0.3333, 1.0, 0.4448], ["Ga", 0.1667, 0.1667, 0.4448], ["Ga", 0.3333, 0.5, 0.4448], ["Ga", 0.5, 0.8333, 0.4448], ["Ga", 0.5, 0.3333, 0.4448], ["Ga", 0.6667, 0.6667, 0.4448], ["Ga", 0.8333, 1.0, 0.4448], ["Ga", 0.6667, 0.1667, 0.4448], ["Ga", 0.8333, 0.5, 0.4448], ["Ga", 0.0, 0.8333, 0.4448], ["Ga", 1.0, 0.3333, 0.4448], ["N", 0.0, 0.5, 0.4307], ["N", 0.1667, 0.8333, 0.4307], ["N", 0.0, 0.0, 0.4307], ["N", 0.1667, 0.3333, 0.4307], ["N", 0.3333, 0.6667, 0.4307], ["N", 0.3333, 0.1667, 0.4307], ["N", 0.5, 0.5, 0.4307], ["N", 0.6667, 0.8333, 0.4307], ["N", 0.5, 0.0, 0.4307], ["N", 0.6667, 0.3333, 0.4307], ["N", 0.8333, 0.6667, 0.4307], ["N", 0.8333, 0.1667, 0.4307], ["Ga", 0.0, 0.5, 0.3878], ["Ga", 0.1667, 0.8333, 0.3878], ["Ga", 0.0, 0.0, 0.3878], ["Ga", 0.1667, 0.3333, 0.3878], ["Ga", 0.3333, 0.6667, 0.3878], ["Ga", 0.3333, 0.1667, 0.3878], ["Ga", 0.5, 0.5, 0.3878], ["Ga", 0.6667, 0.8333, 0.3878], ["Ga", 0.5, 0.0, 0.3878], ["Ga", 0.6667, 0.3333, 0.3878], ["Ga", 0.8333, 0.6667, 0.3878], ["Ga", 0.8333, 0.1667, 0.3878], ["N", 0.1667, 0.6667, 0.3737], ["N", 0.3333, 1.0, 0.3737], ["N", 0.1667, 0.1667, 0.3737], ["N", 0.3333, 0.5, 0.3737], ["N", 0.5, 0.8333, 0.3737], ["N", 0.5, 0.3333, 0.3737], ["N", 0.6667, 0.6667, 0.3737], ["N", 0.8333, 1.0, 0.3737], ["N", 0.6667, 0.1667, 0.3737], ["N", 0.8333, 0.5, 0.3737], ["N", 0.0, 0.8333, 0.3737], ["N", 1.0, 0.3333, 0.3737], ["H", 0.3333, 1.0, 0.3514], ["H", 0.1667, 0.1667, 0.3514], ["H", 0.3333, 0.5, 0.3514], ["H", 0.5, 0.8333, 0.3514], ["H", 0.6667, 0.6667, 0.3514], ["H", 0.6667, 0.1667, 0.3514], ["H", 0.8333, 0.5, 0.3514], ["H", 0.0, 0.8333, 0.3514], ["H", 1.0, 0.3333, 0.3514], ["Ga", 0.9977, 0.5006, 0.0017], ["Ga", 0.157, 0.8337, 0.9979], ["Ga", 0.9964, 0.0068, 0.0032], ["Ga", 0.1689, 0.3413, 0.9972], ["Ga", 0.3262, 0.668, 0.0016], ["Ga", 0.3317, 0.1669, 0.0066], ["Ga", 0.4978, 0.5005, 0.9972], ["Ga", 0.66, 0.8299, 0.9987], ["Ga", 0.5026, 0.0027, 0.9995], ["Ga", 0.6609, 0.331, 0.9983], ["Ga", 0.8309, 0.673, 0.9984], ["Ga", 0.8308, 0.1668, 0.0005], ["N", 0.1619, 0.6719, 0.0148], ["N", 0.3321, 0.9986, 0.0127], ["N", 0.1683, 0.1742, 0.0147], ["N", 0.3338, 0.5034, 0.0135], ["N", 0.4966, 0.8344, 0.0141], ["N", 0.4984, 0.3353, 0.0141], ["N", 0.6612, 0.665, 0.0137], ["N", 0.8241, 0.9971, 0.0144], ["N", 0.6657, 0.1691, 0.0142], ["N", 0.8275, 0.5014, 0.0125], ["N", 0.9962, 0.8375, 0.0152], ["N", 0.9995, 0.3323, 0.0144], ["Ga", 0.1662, 0.6678, 0.0571], ["Ga", 0.333, 0.9975, 0.0569], ["Ga", 0.166, 0.1686, 0.0578], ["Ga", 0.3337, 0.5, 0.0563], ["Ga", 0.5001, 0.8333, 0.0568], ["Ga", 0.5018, 0.3359, 0.0573], ["Ga", 0.6661, 0.6666, 0.0562], ["Ga", 0.8307, 0.9989, 0.0571], ["Ga", 0.6669, 0.1673, 0.0568], ["Ga", 0.8324, 0.5007, 0.0562], ["Ga", 0.9993, 0.8328, 0.0571], ["Ga", 0.0004, 0.333, 0.0568], ["N", 0.0, 0.5, 0.071], ["N", 0.1667, 0.8333, 0.071], ["N", 0.0, 0.0, 0.071], ["N", 0.1667, 0.3333, 0.071], ["N", 0.3333, 0.6667, 0.071], ["N", 0.3333, 0.1667, 0.071], ["N", 0.5, 0.5, 0.071], ["N", 0.6667, 0.8333, 0.071], ["N", 0.5, 0.0, 0.071], ["N", 0.6667, 0.3333, 0.071], ["N", 0.8333, 0.6667, 0.071], ["N", 0.8333, 0.1667, 0.071], ["Ga", 0.0, 0.5, 0.114], ["Ga", 0.1667, 0.8333, 0.114], ["Ga", 0.0, 0.0, 0.114], ["Ga", 0.1667, 0.3333, 0.114], ["Ga", 0.3333, 0.6667, 0.114], ["Ga", 0.3333, 0.1667, 0.114], ["Ga", 0.5, 0.5, 0.114], ["Ga", 0.6667, 0.8333, 0.114], ["Ga", 0.5, 0.0, 0.114], ["Ga", 0.6667, 0.3333, 0.114], ["Ga", 0.8333, 0.6667, 0.114], ["Ga", 0.8333, 0.1667, 0.114], ["N", 0.1667, 0.6667, 0.1281], ["N", 0.3333, 1.0, 0.1281], ["N", 0.1667, 0.1667, 0.1281], ["N", 0.3333, 0.5, 0.1281], ["N", 0.5, 0.8333, 0.1281], ["N", 0.5, 0.3333, 0.1281], ["N", 0.6667, 0.6667, 0.1281], ["N", 0.8333, 1.0, 0.1281], ["N", 0.6667, 0.1667, 0.1281], ["N", 0.8333, 0.5, 0.1281], ["N", 0.0, 0.8333, 0.1281], ["N", 1.0, 0.3333, 0.1281], ["Ga", 0.1667, 0.6667, 0.171], ["Ga", 0.3333, 1.0, 0.171], ["Ga", 0.1667, 0.1667, 0.171], ["Ga", 0.3333, 0.5, 0.171], ["Ga", 0.5, 0.8333, 0.171], ["Ga", 0.5, 0.3333, 0.171], ["Ga", 0.6667, 0.6667, 0.171], ["Ga", 0.8333, 1.0, 0.171], ["Ga", 0.6667, 0.1667, 0.171], ["Ga", 0.8333, 0.5, 0.171], ["Ga", 0.0, 0.8333, 0.171], ["Ga", 1.0, 0.3333, 0.171], ["N", 0.0, 0.5, 0.1851], ["N", 0.1667, 0.8333, 0.1851], ["N", 0.0, 0.0, 0.1851], ["N", 0.1667, 0.3333, 0.1851], ["N", 0.3333, 0.6667, 0.1851], ["N", 0.3333, 0.1667, 0.1851], ["N", 0.5, 0.5, 0.1851], ["N", 0.6667, 0.8333, 0.1851], ["N", 0.5, 0.0, 0.1851], ["N", 0.6667, 0.3333, 0.1851], ["N", 0.8333, 0.6667, 0.1851], ["N", 0.8333, 0.1667, 0.1851], ["Ga", 0.0, 0.5, 0.228], ["Ga", 0.1667, 0.8333, 0.228], ["Ga", 0.0, 0.0, 0.228], ["Ga", 0.1667, 0.3333, 0.228], ["Ga", 0.3333, 0.6667, 0.228], ["Ga", 0.3333, 0.1667, 0.228], ["Ga", 0.5, 0.5, 0.228], ["Ga", 0.6667, 0.8333, 0.228], ["Ga", 0.5, 0.0, 0.228], ["Ga", 0.6667, 0.3333, 0.228], ["Ga", 0.8333, 0.6667, 0.228], ["Ga", 0.8333, 0.1667, 0.228], ["N", 0.1667, 0.6667, 0.2421], ["N", 0.3333, 1.0, 0.2421], ["N", 0.1667, 0.1667, 0.2421], ["N", 0.3333, 0.5, 0.2421], ["N", 0.5, 0.8333, 0.2421], ["N", 0.5, 0.3333, 0.2421], ["N", 0.6667, 0.6667, 0.2421], ["N", 0.8333, 1.0, 0.2421], ["N", 0.6667, 0.1667, 0.2421], ["N", 0.8333, 0.5, 0.2421], ["N", 0.0, 0.8333, 0.2421], ["N", 1.0, 0.3333, 0.2421], ["H", 0.3333, 1.0, 0.2644], ["H", 0.1667, 0.1667, 0.2644], ["H", 0.3333, 0.5, 0.2644], ["H", 0.5, 0.8333, 0.2644], ["H", 0.6667, 0.6667, 0.2644], ["H", 0.6667, 0.1667, 0.2644], ["H", 0.8333, 0.5, 0.2644], ["H", 0.0, 0.8333, 0.2644], ["H", 1.0, 0.3333, 0.2644], ["Al", 0.3744, 0.2602, 0.8741], ["O", 0.4313, 0.7091, 0.7525], ["O", 0.0111, 0.6183, 0.8385], ["O", 0.1963, 0.1376, 0.8684], ["O", 0.2685, 0.5612, 0.6544], ["Al", 0.6647, 0.677, 0.9439], ["N", 0.2759, 0.8358, 0.7541], ["O", 0.5337, 0.8441, 0.8058], ["N", 0.7111, 0.5729, 0.8482], ["O", 0.3764, 0.9733, 0.7084], ["Al", 0.7155, 0.2855, 0.8866], ["Al", 0.6521, 0.0152, 0.7921], ["Al", 0.0539, 0.1852, 0.7976], ["O", 0.895, 0.3469, 0.8662], ["O", 0.7783, 0.471, 0.8046], ["O", 0.1972, 0.3028, 0.6535], ["O", 0.6692, 0.1552, 0.6998], ["O", 0.316, 0.5376, 0.9133], ["Al", 0.0374, 0.8123, 0.8896], ["O", 0.7029, 0.0781, 0.8328], ["Al", 0.5385, 0.0999, 0.8386], ["O", 0.9348, 0.0875, 0.851], ["O", 0.0661, 0.5272, 0.9113], ["O", 0.6869, 0.6735, 0.907], ["O", 0.4908, 0.985, 0.6544], ["O", 0.0002, 0.5439, 0.654], ["O", 0.1855, 0.4303, 0.7496], ["Al", 0.9972, 0.1882, 0.9443], ["O", 0.0425, 0.0137, 0.6569], ["O", 0.8033, 0.4594, 0.6982], ["Al", 0.6205, 0.3956, 0.8294], ["Al", 0.2304, 0.2954, 0.7425], ["O", 0.1664, 0.0242, 0.7026], ["O", 0.7814, 0.5211, 0.9481], ["Al", 0.026, 0.5326, 0.8732], ["N", 0.0133, 0.7431, 0.708], ["Al", 0.0189, 0.405, 0.7292], ["O", 0.2135, 0.6365, 0.8628], ["O", 0.4735, 0.9312, 0.8564], ["Al", 0.5912, 0.6391, 0.8407], ["O", 0.0095, 0.8921, 0.8582], ["Al", 0.9216, 0.6103, 0.6794], ["O", 0.5791, 0.1115, 0.904], ["N", 0.2149, 0.8928, 0.816], ["O", 0.994, 0.1649, 0.9078], ["Al", 0.3173, 0.5851, 0.7277], ["Al", 0.7401, 0.5768, 0.8874], ["Al", 0.3557, 0.6639, 0.8854], ["Al", 0.7003, 0.1795, 0.737], ["O", 0.5328, 0.3569, 0.7099], ["O", 0.8501, 0.9156, 0.7304], ["O", 0.1914, 0.8668, 0.6562], ["Al", 0.0257, 0.0678, 0.8832], ["O", 0.2191, 0.888, 0.8838], ["Al", 0.466, 0.8188, 0.945], ["O", 0.3909, 0.3668, 0.7603], ["O", 0.0117, 0.0503, 0.9633], ["Al", 0.3915, 0.3917, 0.8036], ["O", 0.5949, 0.2584, 0.9601], ["O", 0.413, 0.8187, 0.9086], ["Al", 0.1122, 0.6849, 0.7371], ["N", 0.1713, 0.354, 0.9552], ["Al", 0.0687, 0.895, 0.7934], ["O", 0.8781, 0.221, 0.7402], ["Al", 0.0533, 0.8766, 0.677], ["Al", 0.9961, 0.8951, 0.9485], ["O", 0.6561, 0.8463, 0.6596], ["Al", 0.5907, 0.8761, 0.8436], ["Al", 0.8196, 0.472, 0.7679], ["O", 0.3897, 0.3097, 0.9115], ["O", 0.3463, 0.1002, 0.7594], ["O", 0.8028, 0.3118, 0.9212], ["O", 0.2427, 0.6199, 0.8029], ["Al", 0.9017, 0.9224, 0.8309], ["O", 0.0024, 0.9217, 0.9111], ["Al", 0.4118, 0.9657, 0.8893], ["Al", 0.3544, 0.0008, 0.6717], ["O", 0.2471, 0.3059, 0.7038], ["O", 0.0751, 0.163, 0.7584], ["O", 0.4883, 0.4615, 0.6561], ["Al", 0.1106, 0.4525, 0.7877], ["Al", 0.4878, 0.2759, 0.7609], ["O", 0.0577, 0.8775, 0.7557], ["Al", 0.4229, 0.6826, 0.7905], ["O", 0.2146, 0.3457, 0.8027], ["N", 0.3577, 0.1649, 0.6593], ["Al", 0.8819, 0.2133, 0.8413], ["N", 0.1725, 0.5939, 0.7115], ["Al", 0.4467, 0.8833, 0.733], ["O", 0.8268, 0.0403, 0.7861], ["Al", 0.1916, 0.7133, 0.8286], ["Al", 0.2326, 0.9647, 0.7324], ["Al", 0.1742, 0.5225, 0.9403], ["O", 0.9254, 0.6282, 0.8924], ["O", 0.6667, 0.3277, 0.6544], ["O", 0.4906, 0.698, 0.8609], ["O", 0.7874, 0.5951, 0.7491], ["Al", 0.5167, 0.3236, 0.6719], ["O", 0.8294, 0.7686, 0.9636], ["Al", 0.6368, 0.0014, 0.6756], ["Al", 0.893, 0.0651, 0.7495], ["O", 0.9024, 0.7793, 0.8074], ["Al", 0.6022, 0.3981, 0.9372], ["O", 0.5047, 0.3175, 0.7994], ["O", 0.8277, 0.1599, 0.9597], ["O", 0.4436, 0.3848, 0.8454], ["O", 0.5122, 0.0669, 0.8009], ["Al", 0.8901, 0.7796, 0.7326], ["N", 0.5159, 0.4945, 0.9555], ["O", 0.3121, 0.6785, 0.9609], ["O", 0.6035, 0.7907, 0.9578], ["O", 0.5306, 0.9915, 0.959], ["O", 0.8953, 0.7197, 0.6556], ["O", 0.5602, 0.8722, 0.7053], ["Al", 0.6687, 0.1593, 0.9408], ["O", 0.974, 0.3589, 0.6907], ["O", 0.9784, 0.2986, 0.8085], ["N", 0.9999, 0.5097, 0.7608], ["Al", 0.118, 0.5194, 0.6758], ["O", 0.6478, 0.2742, 0.8496], ["O", 0.1227, 0.8557, 0.9599], ["O", 0.7216, 0.8282, 0.8392], ["Al", 0.1935, 0.1614, 0.6763], ["Al", 0.2112, 0.993, 0.8516], ["O", 0.0233, 0.5039, 0.9625], ["O", 0.0625, 0.0381, 0.8095], ["O", 0.7118, 0.6726, 0.7043], ["Al", 0.7917, 0.2983, 0.6779], ["Al", 0.9097, 0.4874, 0.9332], ["O", 0.4309, 0.5868, 0.7002], ["Al", 0.8645, 0.6255, 0.8251], ["O", 0.6691, 0.3076, 0.7541], ["O", 0.599, 0.0169, 0.7542], ["Al", 0.3462, 0.9675, 0.7843], ["Al", 0.3452, 0.4133, 0.933], ["O", 0.3995, 0.1102, 0.8609], ["O", 0.7849, 0.1509, 0.6554], ["Al", 0.6043, 0.7421, 0.6941], ["Al", 0.6888, 0.5111, 0.7165], ["O", 0.6495, 0.3997, 0.8987], ["Al", 0.3351, 0.4499, 0.6739], ["O", 0.4902, 0.5805, 0.8063]]}, "definitions": "The barrier for holes is the channel's valence edge less the insulator's, and that for electrons is the insulator's conduction edge less the channel's. By our own rule, the glass's valence edge passes over one filled level for every 20 anions, which in oxides usually puts it 0.2 to 0.7 eV under the highest, and with nitrogen can put it further. Its conduction edge passes over up to as many empty levels that are spread over fewer than ten atoms.", "run_times": ["r²SCAN and HSE06 on the channel's crystal (4 atoms): 11 s on 16 vCPUs (Intel Xeon).", "melt, quench and vibrations of the glass with PET-MAD, 6 runs (124 atoms): 1,336 to 3,092 s each on 4 vCPUs (AMD EPYC, Intel Xeon).", "r²SCAN relaxation of the glass in the DFT code, 6 runs (124 atoms): 96 to 401 s each on 16 vCPUs (AMD EPYC, Intel Xeon).", "levels of the glass in the DFT code, once with HSE06 and twice with dielectric-dependent PBE0, 6 runs (124 atoms): 102 to 258 s each on 16 vCPUs (AMD EPYC, Intel Xeon).", "melt and quench of the insulator on the channel with PET-MAD, 10 runs (310 atoms): 730 to 1,900 s each on 16 vCPUs (AMD EPYC, Intel Xeon).", "r²SCAN relaxation of the stack in the DFT code, 10 runs (400 atoms): 279 to 540 s each on 16 vCPUs (AMD EPYC, Intel Xeon)."]}